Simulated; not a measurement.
{"conductor": "TiSi (FeB type)", "space_group": "Pnma (62)", "shape": "a free-standing wire along [010]", "atoms_in_the_bare_cut's_repeat": "Ti3Si3", "nominal_diameter_nm_at_r²SCAN's_lattice": 0.56, "series": ["The wires of TiSi (FeB type) along [010]"], "about": "The ballistic conductance counts the channels that are open along the current, with the atoms at rest. It's the most that this perfect periodic structure could pass, with ideal contacts, and isn't a resistivity: a real line conducts far less once it's longer than a mean free path, and roughness can scatter its surface's states most.", "method": "Plane-wave PAW DFT in VASP, in r²SCAN, PBEsol and RPBE, at 450 eV, with the datasets Si and Ti_pv, about 11 Å of vacuum and no dipole correction. The structure is r²SCAN's, and in PBEsol and RPBE it's scaled evenly to that method's own bulk volume, without being relaxed again. The self-consistent run, which gives the work function, has a Gaussian smearing of 0.06 eV, and k-points that span 60 Å or more. In its fixed potential we took the bands and their slopes at 74 k-points in r²SCAN, on a mesh that is 5 times as fine near the Fermi level. Our own script then continued each level linearly across its cell of that mesh, found the chemical potential at 300 K, and averaged the number of open channels over the electrons' energies. The bulk's values are calculated likewise, along the same direction. The nominal diameter and cross-section are those of a cylinder that holds the conductor's atoms at the bulk's mean volume for an atom. The excess energy is at 0 K, over as much of the bulk crystal as its atoms make. 1 fΩ m² is 10⁻¹⁵ Ω m², and one quantum is 77.5 µS.", "structure_found_by": "Of the round cuts of about this diameter through the crystal, we took the one that breaks the fewest bonds for its girth and keeps near the formula, by a count of bonds and not by DFT. It keeps r²SCAN's bulk lattice along its axis, in the shortest repeat. PBEsol relaxed all its atoms, both as cut and from a shaken start with no symmetry. The shaken one ended no lower, to within 4 meV, so r²SCAN then relaxed the other. Longer repeats and other packings weren't searched, so it needn't be the lowest form, and a real wire might reconstruct or break up. r²SCAN's relaxation has 0.1 eV of smearing, and k-points that span 80 Å or more. With those it also tried a start with parallel moments and one with mixed signs. The cell is 0.219 eV lower with moments, so it was relaxed again with them, and the other methods start from those. Each method's final run also started from larger moments, whose state is taken, with no further relaxation, if it's over 3 meV lower. r²SCAN was also searched again with its final run's settings, from parallel and mixed moments, and the lowest settled state is taken if it's over 3 meV lower, in that method alone and with no further relaxation. Another magnetic order may be lower still.", "tests": "Our sums gave free electrons' exact conductance within 1% in one, two and three dimensions, but they can miscount at a node or a small gap, usually upwards, unless the mesh there is very fine. Several metals' bulk conductances are within about 1% of those that a second code, our DFT code, gave by another method, and CoSi's and CuAl2's within 3%. A finer mesh moved most tested bulks' by at most about 1%. In six wires, of Cu, Ru, Mo, NiAl, CoSi and NbAs, a cutoff of 600 eV, 5 Å more vacuum or denser k-points in the self-consistent run moved r²SCAN's conductance by at most 1.3%, its excess energy by 0.2% and its work function by 0.09 eV (2%). Two other settings matter more. ", "lab_check": "The conductance hasn't been checked against measurements. The work functions missed our check, on 24 clean faces of ten elements, in films of 1.5 nm or more, against Derry, Kern and Worth's recommended values (as arXiv:1902.07811 quotes them). On average r²SCAN's were 0.28 eV (5.9%) off, PBEsol's 0.20 eV (4.2%) and RPBE's 0.41 eV (8.7%), mostly too low, where our mark was 5%. Their changes between faces were 38 to 43% off, against a mark of 35%, though about 89% had the right sign.", "doubts": ["Some of these results are doubtful; see the notes after them."], "results": {"r²SCAN": {"ballistic_conductance_along": {"[010]": {"in_quanta_of_2e2_over_h": 0.973, "per_area_of_the_cross_section_per_fOhm_m2": 0.309, "the_bulk's_per_fOhm_m2": 0.251, "over_the_bulk's": 1.23, "quanta_with_the_chemical_potential_shifted_by_eV": {"-0.2": 1.23, "-0.1": 0.549, "+0.1": 1.07, "+0.2": 1.91}, "percent_in_the_up_spin": 0, "conductivity_over_the_bulk's_if_all_states_had_one_lifetime": 0.671}}, "density_of_states_at_the_chemical_potential_per_eV_and_atom_of_the_conductor": 0.496, "the_bulk's_density_of_states": 0.239, "work_function_eV": 3.87, "excess_energy_eV_per_atom": 1.505, "excess_energy_per_nominal_surface_J_m2": 2.27, "moments_in_the_atoms'_spheres_muB": {"least": -0.25, "most": 1.1, "sum": 1.39}}, "PBEsol": {"lengths_scaled_by": 0.9945, "ballistic_conductance_along": {"[010]": {"in_quanta_of_2e2_over_h": 2.22, "per_area_of_the_cross_section_per_fOhm_m2": 0.713, "the_bulk's_per_fOhm_m2": 0.263, "over_the_bulk's": 2.71, "quanta_with_the_chemical_potential_shifted_by_eV": {"-0.2": 1.97, "-0.1": 1.93, "+0.1": 1.31, "+0.2": 1.54}, "percent_in_the_up_spin": 35, "conductivity_over_the_bulk's_if_all_states_had_one_lifetime": 1.97}}, "density_of_states_at_the_chemical_potential_per_eV_and_atom_of_the_conductor": 0.911, "the_bulk's_density_of_states": 0.261, "work_function_eV": 4.0, "excess_energy_eV_per_atom": 1.594, "excess_energy_per_nominal_surface_J_m2": 2.44, "moments_in_the_atoms'_spheres_muB": {"least": -0.02, "most": 0.75, "sum": 1.21}}, "RPBE": {"lengths_scaled_by": 1.0103, "ballistic_conductance_along": {"[010]": {"in_quanta_of_2e2_over_h": 1.41, "per_area_of_the_cross_section_per_fOhm_m2": 0.44, "the_bulk's_per_fOhm_m2": 0.252, "over_the_bulk's": 1.74, "quanta_with_the_chemical_potential_shifted_by_eV": {"-0.2": 1.94, "-0.1": 1.56, "+0.1": 1.13, "+0.2": 1.51}, "percent_in_the_up_spin": 6, "conductivity_over_the_bulk's_if_all_states_had_one_lifetime": 1.17}}, "density_of_states_at_the_chemical_potential_per_eV_and_atom_of_the_conductor": 0.627, "the_bulk's_density_of_states": 0.273, "work_function_eV": 3.83, "excess_energy_eV_per_atom": 1.328, "excess_energy_per_nominal_surface_J_m2": 1.97, "moments_in_the_atoms'_spheres_muB": {"least": -0.06, "most": 0.88, "sum": 1.33}}}, "agreement_on_the_conductance_per_area": {"[010]": {"range_across_methods_as_percent_of_their_mean": 83, "it_is": "above the bulk's in every method"}}, "inside_the_wire": {"about": "In r²SCAN. The shares of the conductance along [010] weigh each state by its projections on the atoms' spheres, which favour d orbitals.", "a_bond_joins_atoms_of_the_ideal_cut_within_A": 3.08, "percent_of_the_bulk's_bonds_lost": 46, "mean_change_in_a_bond's_length_percent": -0.7, "widest_distance_across_between_nuclei_A": 4.2, "percent_of_atoms_that_lost_a_bond": 100, "percent_of_the_conductance_on_those": 100}, "structure_in_r²SCAN": {"repeat_A": [[3.633, 0.0, 0.0]], "currents'_directions": {"[010]": [1.0, 0.0, 0.0]}, "atoms_A": [["Ti", 2.725, 3.004, 7.456], ["Ti", 0.908, 5.157, 6.676], ["Si", 0.908, 2.703, 5.564], ["Si", 2.725, 5.449, 8.367], ["Si", 2.725, 4.134, 5.059], ["Ti", 0.908, 4.003, 9.227]], "their_moments_muB": [0.6, -0.24, 0.0, -0.04, -0.02, 1.1]}, "notes_on_the_results": {"doubts": ["It has moments in r²SCAN, unlike the bulk in these runs. r²SCAN tends to overestimate a metal's moments, so they may be too large or spurious."]}, "run_times": ["r²SCAN relaxation of a bulk crystal, in VASP, 2 runs (8 atoms): 117 to 236 s each on 16 vCPUs (AMD EPYC).", "r²SCAN bands of a bulk crystal, in VASP (8 atoms): 3,842 s on 32 vCPUs (AMD EPYC).", "PBEsol relaxation of a bulk crystal, in VASP, 2 runs (8 atoms): 34 to 178 s each on 16 vCPUs (Intel Xeon).", "PBEsol bands of a bulk crystal, in VASP (8 atoms): 1,099 s on 32 vCPUs (AMD EPYC).", "RPBE relaxation of a bulk crystal, in VASP, 2 runs (8 atoms): 49 to 155 s each on 16 vCPUs (AMD EPYC, Intel Xeon).", "RPBE bands of a bulk crystal, in VASP (8 atoms): 1,544 s on 32 vCPUs (AMD EPYC).", "PBEsol relaxation of a wire, in VASP, 2 runs (6 atoms): 84 to 120 s each on 16 vCPUs (AMD EPYC).", "r²SCAN relaxation of a wire, in VASP, 2 runs (6 atoms): 199 to 689 s each on 16 vCPUs (AMD EPYC, Intel Xeon).", "r²SCAN single point of a wire, in VASP, 5 runs (6 atoms): 208 to 323 s each on 16 vCPUs (AMD EPYC, Intel Xeon).", "r²SCAN bands of a wire, in VASP (6 atoms): 1,042 s on 16 vCPUs (AMD EPYC).", "r²SCAN single point of a bulk crystal, in VASP (8 atoms): 551 s on 16 vCPUs (AMD EPYC).", "PBEsol bands of a wire, in VASP (6 atoms): 426 s on 16 vCPUs (AMD EPYC).", "PBEsol single point of a wire, in VASP (6 atoms): 58 s on 16 vCPUs (AMD EPYC).", "PBEsol single point of a bulk crystal, in VASP (8 atoms): 290 s on 16 vCPUs (Intel Xeon).", "RPBE bands of a wire, in VASP (6 atoms): 338 s on 16 vCPUs (AMD EPYC).", "RPBE single point of a wire, in VASP (6 atoms): 108 s on 16 vCPUs (Intel Xeon).", "RPBE single point of a bulk crystal, in VASP (8 atoms): 220 s on 16 vCPUs (Intel Xeon)."]}